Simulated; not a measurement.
{"formula": "ZrAuSn2", "space_group": "P4/mmm", "property": "Mössbauer parameters", "of": {"nucleus": "119Sn"}, "method": {"name": "r²SCAN", "program": "dft", "known_error": "In our tests its isomer shifts missed 27 measured ones by 0.12 mm/s on average, and its splittings were typically a quarter off, and too large for tin(II)."}, "notes": ["The parameters are for atoms at rest. Velocities are for the γ ray of 23.87 keV. The splitting has the sign of eQVzz, for the excited level's tabulated quadrupole moment Q of −132 mb (Stone, IAEA, INDC(NDS)-0833, 2021).", "The isomer shift is against CaSnO₃ or SnO₂, from the density at the nucleus by a straight line that is fitted to the measured shifts of 27 sites. How well it ranks similar crystals hasn't been tested.", "Spin–orbit coupling is left out, which can move the gradients at and beside Au and Sn. In our tests it moved some heavy elements' by next to nothing, and Bi's in Bi₂Se₃ by over half.", "The remaining notes are on the crystal's structure and ground state.", "r²SCAN puts grey tin, the reference for Sn, about 0.1 eV per atom too far below white tin, the metal (against the real difference in Mehl et al., arXiv:2010.07168). So a metal's formation energy can be about 0.1 eV too high for each Sn atom, as our fit to measured intermetallics also finds, with a wide scatter. That changes its energy above the hull only where elemental Sn is a competing phase."], "values": {"sites": {"Sn": {"isomer_shift_mm_per_s": 2.2, "quadrupole_splitting_mm_per_s": -1.68, "Vzz_1e21_V_per_m2": 20.3, "asymmetry": 0.03, "Vzz_axis": "at right angles to c"}}}, "structure": {"cell": {"a": 4.578, "c": 4.056}, "sites": [["Zr", "1a", 0, 0, 0], ["Au", "1c", 0.5, 0.5, 0], ["Sn", "2e", 0, 0.5, 0.5]], "relaxed_in": "r²SCAN", "starting_structure": "a calculated one from the Alexandria database"}, "ground_state": {"method": "r²SCAN", "program": "dft", "energy_above_hull_meV_per_atom": 129, "magnetic_order": "none"}, "notes_on_the_results": {"notes": ["By Löwdin's projections, Sn's valence shell holds 1.48 s and 2.78 p electrons, of which the p orbital along the axis of Vzz holds 0.81 electrons, and the two across it 0.99 each on average. These counts move charge from anions to cations, so they compare only between sites with like neighbours, and to about 0.03 electron. In our tests an imbalance of under 0.2 electron followed the gradient poorly. In a few test crystals an s electron was worth about +3.6 mm/s of shift, and a p electron −0.4."]}, "run_times": {"this_property": ["r²SCAN single point with electric field gradients (4 atoms, 11,560 k-points): 27 s on 16 vCPUs (Intel Xeon).", "r²SCAN single point with electric field gradients (4 atoms, 4,536 k-points): 13 s on 4 vCPUs (AMD EPYC).", "r²SCAN single point (4 atoms, 2,592 k-points): 31 s on 4 vCPUs (Intel Xeon).", "Together these used 10 vCPU-minutes."]}}